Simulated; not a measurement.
{"formula": "ZnMn3O10", "space_group": "P-1", "property": "Bader charges", "method": {"name": "r²SCAN+U+rVV10 (U = 1.7 eV on Mn), with Bader's analysis of the density", "program": "our DFT code", "known_error": "In our tests on over 100 crystals, our DFT code's and VASP's mean charges of an element differed by 0.01 e in the median, and by about 0.3 e at most, in perchlorates, where our DFT code's match a calculation with all the electrons."}, "notes": ["Sites are numbered by element in the order of the structure's list, and are given only where an element's atoms differ by 0.05 e or more.", "A Bader charge is not an oxidation state: in a salt it's usually smaller, and in an alloy it also counts how the atoms share the space.", "Our own script averages the atoms' charges, and gives any maximum of the density on a bond between two like atoms of a non-metal or metalloid to those atoms.", "The remaining notes are on the crystal's structure and ground state.", "In our tests on oxides, the gap in r²SCAN with a U missed measured ones by 0.5 eV on average, and was about as often too wide as too narrow.", "r²SCAN+U+rVV10 can choose the wrong magnetic order, or give one to a crystal that really has none."], "caution": "The crystal's structure or ground state is in some doubt; see the notes after the results.", "values": {"mean_charges_e": {"Zn": 1.36, "Mn": 2.0, "O": -0.74}, "charges_of_unlike_sites_e": {"O1": -1.1, "O2": 0.0, "O3": -1.02, "O4": 0.02, "O5": -1.1, "O6": -0.02, "O7": -1.0, "O8": -1.1, "O9": -1.02, "O10": -1.02}, "mean_basin_volumes_Å3": {"Zn": 10.2, "Mn": 6.7, "O": 13.3}}, "structure": {"cell": {"a": 7.561, "b": 7.562, "c": 7.856, "alpha": 113.97, "beta": 82.69, "gamma": 119.9}, "sites": [["Zn", "2i", 0.0235, 0.104, 0.2175], ["Mn", "2i", 0.1425, 0.7146, -0.0003], ["Mn", "2i", 0.286, 0.4287, 0.0015], ["Mn", "2i", 0.428, 0.143, 0.0004], ["O", "2i", 0.0386, 0.1935, 0.856], ["O", "2i", 0.0581, 0.4666, 0.4978], ["O", "2i", 0.1098, 0.5384, 0.1352], ["O", "2i", 0.2049, 0.0129, 0.5089], ["O", "2i", 0.1939, 0.8785, 0.8545], ["O", "2i", 0.2184, 0.1706, 0.4924], ["O", "2i", 0.3192, 0.6036, 0.8682], ["O", "2i", 0.278, 0.279, 0.147], ["O", "2i", 0.392, 0.9677, 0.1343], ["O", "2i", 0.4596, 0.314, 0.8654]], "relaxed_in": "r²SCAN+U+rVV10 (U = 1.7 eV on Mn)", "starting_structure": "a calculated one from the Alexandria database"}, "ground_state": {"method": "r²SCAN+U+rVV10", "program": "our DFT code", "energy_above_hull_meV_per_atom": 76, "magnetic_order": "antiferromagnetic"}, "notes_on_the_results": {"notes": ["The basins leave out 8% of the cell, where the density is under 0.001 electrons per bohr³.", "The remaining notes are on the crystal's structure and ground state.", "The crystal's relaxation moved far from the starting structure.", "The crystal holds O₂ or O₃ units that are hardly reduced. They gain from oxygen's fitted energy without having reacted, so it looks more stable than it is."]}, "run_times": {"this_property": ["Our DFT code, r²SCAN+U+rVV10 single point with Bader charges (56 atoms, 75 k-points, spin-polarised): 4.4 min on 16 vCPUs (Intel Xeon)."]}}